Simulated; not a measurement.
{"formula": "TbCuB5O10", "space_group": "Ibam", "property": "effective masses", "method": {"name": "r²SCAN without spin–orbit coupling or phonons, as the bare bands' conductivity masses, averaged over each edge's carriers at 300 K", "program": "Our DFT code and BoltzTraP2 26.3.1", "known_error": "We have no test on magnets or on bands as narrow as its electrons' and holes', whose masses depend strongly on the functional, and whose real carriers often hop as small polarons."}, "notes": ["A carrier's mass is the harmonic mean over directions.", "The distance to the next band is the least at one k-point, among the states within 0.1 eV of the edge.", "A density-of-states mass is that of one band with both spins which would hold as many carriers.", "Real 4f levels, which are left out, can lie within the gap, and then take the place of a band edge.", "The moments are held in their order, which a real crystal may have lost at 300 K. Another order, even of nearly the same energy, can halve or double a heavy mass.", "Values are capped at 50 mₑ. A heavier mass is only rough, and the interpolation's noise can make it far too light.", "Coordinates of k are in the reciprocal axes of the conventional cell.", "The remaining notes are on the crystal's structure and ground state.", "A measured crystal that otherwise matches it is reported with a distortion to a lower symmetry, which the calculated one lacks.", "Tb is calculated as trivalent, with its 4f electrons held in the core, so their moment and levels are left out. Its PAW file is pslibrary's, regenerated with an added f projector that was set by agreement with VASP.", "Tb's filled 4f level can really lie above the anions' bands, and narrow the gap greatly.", "r²SCAN can choose the wrong magnetic order, or give one to a crystal that really has none."], "caution": "Some of these results are doubtful; see the notes after them.", "values": {"electron_mass_mₑ": "over 50", "electron_masses_by_direction_mₑ": {"along b": 31, "along c": 45, "along a": "over 50"}, "electron_density_of_states_mass_mₑ": 17, "effective_density_of_conduction_states_at_300_K_per_cm3": 1.8e+21, "conduction_bottom_at": "near k = (0, 0.54, 0)", "distance_to_the_next_conduction_band_of_its_spin_eV": 0.0, "distance_to_the_conduction_bottom_of_the_other_spin_eV": 3.19, "hole_mass_mₑ": 8.0, "hole_masses_by_direction_mₑ": {"along b": 4.2, "along a": 12, "along c": 18}, "hole_density_of_states_mass_mₑ": 4.3, "effective_density_of_valence_states_at_300_K_per_cm3": 2.3e+20, "valence_top_at": "Γ", "distance_to_the_next_valence_band_of_its_spin_eV": 0.05, "distance_to_the_valence_top_of_the_other_spin_eV": 0.17}, "structure": {"cell": {"a": 6.261, "b": 8.465, "c": 12.713}, "sites": [["Tb", "4a", 0, 0, 0.25], ["Cu", "4c", 0, 0, 0], ["B", "4b", 0.5, 0, 0.25], ["B", "16k", 0.1158, 0.3105, 0.0979], ["O", "8j", 0.1497, 0.3787, 0], ["O", "16k", 0.0606, 0.1582, 0.1093], ["O", "16k", 0.1483, 0.4057, 0.1856]], "relaxed_in": "r²SCAN", "starting_structure": "a measured one from the Crystallography Open Database"}, "ground_state": {"method": "r²SCAN", "program": "our DFT code", "energy_above_hull_meV_per_atom": 29, "magnetic_order_without_4f_moments": "ferromagnetic", "kind_of_order_is_decided_in_this_method": false}, "notes_on_the_results": {"notes": ["Electrons, whose edge lies at a point near k = (0, 0.54, 0): 31.4 mₑ along b, 44.9 along c and 390 along a, with a harmonic mean of 53. Their density-of-states mass, that of one band with both spins which would hold as many carriers as all their valleys do, is 17.3 mₑ. At the edge's own wavevector, the next band of its spin lies 0.04 eV higher. Among the states within 0.1 eV of the edge, that vertical distance falls to zero. The other spin's edge lies about 3.19 eV higher.", "HSE06 puts the valence top in the other spin, so the holes' masses may differ from these.", "The gap of these bands, 1.80 eV, is well under HSE06's, 4.38, but HSE06 can overstate the gaps of such compounds, so either may be the nearer.", "The remaining notes are on the crystal's structure and ground state.", "The crystal's relaxation began in space group Iba2 with 34 atoms in the primitive cell, and ended within 0.03 Å of the higher symmetry of space group Ibam.", "The magnetic order is undecided, since the lowest states are too close to rank with confidence.", "Without a U, the gap in r²SCAN of a compound with moments on an open d shell can be several times too narrow."]}, "run_times": {"this_property": ["Our DFT code, r²SCAN single point with band energies, 5 runs (34 atoms, 135 k-points, spin-polarised): from 46 s (bands at 34 k-points) to 3.1 min (bands at 320 k-points) on 16 vCPUs (AMD EPYC), summing to 9.7 min.", "BoltzTraP2, band interpolation and Boltzmann transport (34 atoms, 6 bands, 210 irreducible k-points): 4 s on 4 vCPUs (Intel Xeon).", "Together these used 2.6 vCPU-hours."]}}